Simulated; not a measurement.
{"formula": "VRuSb", "space_group": "F-43m", "property": "effective masses", "method": {"name": "r²SCAN without spin–orbit coupling or phonons, as the bare bands' conductivity masses, averaged over each edge's carriers at 300 K", "program": "The DFT code and BoltzTraP2 26.3.1", "known_error": "We have no test on the edges of a gap that may lie between d levels, whose masses depend strongly on the functional."}, "notes": ["The distance to the next band is the least at one k-point, among the states within 0.1 eV of the edge.", "Spin–orbit coupling on its heavy atoms can change the masses markedly.", "Spin–orbit coupling splits a degenerate valence top, and in our tests on nine cubic crystals made the holes' density-of-states mass 1.8 times lighter.", "Coordinates of k are in the reciprocal axes of the conventional cell."], "caution": "Some of these results are doubtful; see the notes after them.", "values": {"electron_mass_mₑ": 0.59, "electron_density_of_states_mass_mₑ": 1.2, "effective_density_of_conduction_states_at_300_K_per_cm3": 3.2e+19, "conduction_bottom_at": "X", "distance_to_the_next_conduction_band_eV": 0.89, "hole_mass_mₑ": 0.87, "hole_density_of_states_mass_mₑ": 3.4, "effective_density_of_valence_states_at_300_K_per_cm3": 1.6e+20, "valence_top_at": "L", "distance_to_the_next_valence_band_eV": 0.0}, "structure": {"cell": {"a": 6.007}, "sites": [["V", "4a", 0, 0, 0], ["Ru", "4c", 0.25, 0.25, 0.25], ["Sb", "4b", 0.5, 0.5, 0.5]], "relaxed_in": "r²SCAN", "starting_structure": "a calculated one from the Materials Project"}, "ground_state": {"method": "r²SCAN", "program": "dft", "energy_above_hull_meV_per_atom": 14, "magnetic_order": "none"}, "notes_on_the_results": {"notes": ["Two bands meet at the valence top.", "HSE06 puts the conduction bottom near k = (0.6, 0.6, 0), so the electrons' masses may differ from these.", "The gap of these bands, 0.45 eV, is well under HSE06's with spin–orbit coupling, 1.05, but HSE06 can overstate the gaps of such compounds, so either may be the nearer.", "The remaining notes are on the crystal's structure and ground state.", "In r²SCAN, a gap as narrow as this crystal's is often half the real one, or less."]}, "run_times": {"this_property": ["r²SCAN single point with band energies, 6 runs (3 atoms, 432 k-points): from 6 s (bands at 215 k-points) to 17 s (bands at 320 k-points) on 4 vCPUs, summing to 60 s.", "BoltzTraP2, band interpolation and Boltzmann transport (3 atoms, 4 bands, 461 irreducible k-points): 43 s on 4 vCPUs (AMD EPYC).", "Together these used 6.9 vCPU-minutes."]}}